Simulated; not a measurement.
{"formula": "Sr4Ru6O18F", "space_group": "I23", "property": "magnetic moments under pressure", "method": {"name": "r²SCAN, from cells of slightly less and more volume with the shape and atoms relaxed, at 0 K", "program": "dft", "known_error": "In our tests of r²SCAN on three strongly magnetic metals, the net moment's fall with pressure was within 12% of the measured one in two of them, but three times too small in YFe₂, and in 29 crystals whose d ln m/d ln V was 1 or more, another meta-GGA found no magnetic order in half, and typically differed by a factor of two in the rest."}, "notes": ["The remaining notes are on the crystal's structure and ground state.", "Without a U, r²SCAN can turn an insulating oxide or halide with moments into a metal.", "r²SCAN can give a metal moments that are too large, or that the real one lacks, and can choose the wrong order."], "caution": "Some of these results are doubtful; see the notes after them.", "values": {"log_moment_slope_with_log_volume": 1.11, "hydrostatic_bulk_modulus_GPa": 115}, "structure": {"cell": {"a": 9.125}, "sites": [["Sr", "8c", 0.1646, 0.1646, 0.1646], ["Ru", "12e", 0.1394, 0.5, 0], ["O", "12d", 0.3353, 0, 0], ["O", "24f", 0.0114, 0.2894, 0.6481], ["F", "2a", 0, 0, 0]], "relaxed_in": "r²SCAN", "starting_structure": "a guess, made by putting other elements into another crystal's structure, and relaxing or resizing it with learned potentials"}, "ground_state": {"method": "r²SCAN", "program": "dft", "energy_above_hull_meV_per_atom": 4, "magnetic_order": "antiferromagnetic", "kind_of_order_is_decided_in_this_method": false}, "notes_on_the_results": {"notes": ["With 2% less and more volume (steps of 0.02 in ln V), and the shape and atoms relaxed, in the same magnetic order, the pressure changes by +2.38 and −2.23 GPa, which is a bulk modulus of 115 GPa.", "The integral of the spin density's size, which is 0.30 μB per atom, changes by −2.06% when squeezed and by +2.38% when stretched, so d ln m/d ln V is 1.11.", "Its elastic constants didn't settle whether the structure is mechanically stable, and these results are for it with its symmetry kept.", "The remaining notes are on the crystal's structure and ground state.", "The magnetic order is undecided, since the lowest states are too close to rank with confidence.", "The ground state's Fermi level lies about 0.2 eV above a gap of about 0.4 eV, with 2 electrons between them for every 58 atoms.", "The ground state leaves out spin–orbit coupling, which is strong on Ru, and can change or remove the moments, and with them the order and any gap."]}, "run_times": {"this_property": ["r²SCAN relaxation in a fixed cell, 3 runs (58 atoms, 128 k-points, spin-polarised): from 2.4 min (4 steps) to 2.8 min (6 steps) on 16 vCPUs (AMD EPYC), summing to 7.9 min."]}}